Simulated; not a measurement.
{"formula": "TiPdP", "space_group": "P-62m", "property": "magnetic ground state among collinear orders", "method": {"name": "r²SCAN", "program": "dft", "known_error": "On metals with no moment on V to Ni or in an f shell in our tests, it told rightly whether a magnet has a net moment or is an antiferromagnet in 4 of 7, gave moments to 7 of 18 that have no magnetic order, and made weak magnets' moments several times too large. Its competing phases and elements may have used any of our builds. Put on one zero, their energies agreed within 0.13 meV per atom in nine of ten, but about one magnetic run in fifty ended in another state."}, "notes": ["The moments are spins alone, and a site's is that within a sphere whose radius is about 0.4 of its atom's shortest bond.", "A label such as P2 counts that element's sites, in the structure's order.", "The polarisation is averaged over about 0.1 eV."], "caution": "Some of these results are doubtful; see the notes after them.", "values": {"magnetic_order": "ferromagnetic", "kind_of_order_is_decided_in_this_method": false, "net_moment_μB_per_formula_unit": 0.62, "magnetisation_T": 0.17, "site_moments_μB": {"Ti": 0.47, "P2": -0.03}, "spin_polarisation_at_fermi_level_percent": 32, "list_of_orders": [{"order": "parallel spins", "energy_meV_per_magnetic_atom": 0}, {"order": "spins opposed in none of the Ti–Ti pairs at 3.34 Å, all at 3.73 Å and all at 5.01 Å", "energy_meV_per_magnetic_atom": 6.3}, {"order": "spins opposed in 2/3 of the Ti–Ti pairs at 3.34 Å, all at 3.73 Å and 1/3 at 5.01 Å", "energy_meV_per_magnetic_atom": 14.8}, {"order": "spins opposed in 1/3 of the Ti–Ti pairs at 3.34 Å, all at 3.73 Å and 2/3 at 5.01 Å (0.3 μB on Ti)", "energy_meV_per_magnetic_atom": 17.4}]}, "structure": {"cell": {"a": 6.334, "c": 3.73}, "sites": [["Ti", "3f", 0.4028, 0, 0], ["Pd", "3g", 0.7357, 0, 0.5], ["P", "1a", 0, 0, 0], ["P", "2d", "1/3", "2/3", 0.5]], "relaxed_in": "r²SCAN", "starting_structure": "a calculated one from the Alexandria database"}, "ground_state": {"method": "r²SCAN", "program": "dft", "energy_above_hull_meV_per_atom": 18}, "notes_on_the_results": {"notes": ["By their coarse meshes of k-points, the list's energies can be several meV off.", "Another structure of this formula, one built by analogy with a form of TiNiP, in space group Pnma, lies 6 meV per atom below the crystal.", "The magnetic order is undecided, since the lowest states are too close to rank with confidence. One of them has opposed spins and no net moment, and the values are for another. DFT often gives a metal weak moments that the real one lacks, so this one's may not be real.", "This is the lowest state found from ten collinear starts. The list's distances and energies, per Ti, are from rougher runs with fewer k-points, on the structure relaxed from parallel spins. With the two compared states relaxed and with the full k-points, the best other state lies 1.5 meV per Ti higher. The list leaves out further states, from +19.1 up."]}}